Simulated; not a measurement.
{"formula": "Pd2SnBi", "space_group": "Pmmn", "property": "electric field gradients and quadrupole couplings", "method": {"name": "r²SCAN", "program": "our DFT code", "known_error": "In our tests on 74 crystals, 83 quadrupole couplings of various elements lay typically 10% from the measured ones, and within 25% four times in five, though small ones can be far off."}, "notes": ["The gradients are for atoms at rest. Vzz is the tensor's principal value of largest size. A coupling is the size of eQVzz/h, for the isotope's tabulated quadrupole moment Q (Stone, IAEA, INDC(NDS)-0833, 2021, and for Bi arXiv:2503.19488). The gradients are calculated with harder PAW data than usual, which can change the gradients at elements other than Bi by about a tenth.", "Spin–orbit coupling is left out, which can move the gradients at and beside Sn and Bi. In our tests it moved some heavy elements' by next to nothing, and Bi's in Bi₂Se₃ by over half.", "The gradient at Pd is what is left of large parts that cancel. In our repeats of gradients over 0.3 × 10²¹ V/m² that passed our other checks, our DFT code's and VASP's sizes differed by over a quarter at 3 of 36 sites of Pd and 12 of 55 of Pt."], "caution": "Some of these results are doubtful; see the notes after them.", "structure": {"origin_choice": 2, "cell": {"a": 4.168, "b": 5.649, "c": 7.249}, "sites": [["Pd", "4e", 0.25, 0.5029, 0.2348], ["Sn", "2a", 0.25, 0.25, 0.9175], ["Bi", "2b", 0.25, 0.75, 0.5841]], "relaxed_in": "r²SCAN", "starting_structure": "a calculated one from the Alexandria database"}, "values": {"sites": {"Pd": {"Vzz_1e21_V_per_m2": -6.54, "asymmetry": 0.0, "isotope": "105Pd", "quadrupole_coupling_size_MHz": 104, "highest_NQR_line_MHz": 31.3}, "Sn": {"Vzz_1e21_V_per_m2": 6.95, "asymmetry": 0.48}, "Bi": {"Vzz_1e21_V_per_m2": 4.61, "asymmetry": 0.84, "Vzz_axis": "along b", "isotope": "209Bi", "quadrupole_coupling_size_MHz": 47.0, "highest_NQR_line_MHz": 7.37}}}, "ground_state": {"method": "r²SCAN", "program": "our DFT code", "energy_above_hull_meV_per_atom": 13, "magnetic_order": "none"}, "notes_on_the_results": {"notes": ["By Löwdin's projections, Bi's p orbital along the axis of Vzz holds 1.05 electrons, and the two across it 1.06 each on average. These counts move charge from anions to cations, so they compare only between sites with like neighbours, and to about 0.03 electron. In our tests an imbalance of under 0.2 electron followed the gradient poorly.", "At Pd and Sn, a coarser mesh of k-points may change the gradient by up to a quarter, or by 0.04 × 10²¹ V/m² where it is small.", "Where the asymmetry is near 1, Vzz's sign and axis say little."]}, "run_times": {"this_property": ["Our DFT code, r²SCAN single point with electric field gradients, 2 runs (8 atoms, 800 eV cutoff): 29 s (1,056 k-points) and 51 s (2,240 k-points) on 16 vCPUs (AMD EPYC).", "Our DFT code, r²SCAN single point (8 atoms, 540 k-points): 32 s on 4 vCPUs (AMD EPYC).", "Together these used 23 vCPU-minutes."]}}